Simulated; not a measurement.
{"material": "amorphous Sr₂Y₂O₅ on 4H-SiC", "family": "amorphous insulators on GaN and silicon carbide", "design": {"channel": "4H-SiC", "host": "Y", "guest": "Sr", "share": 0.5, "nitrogen": 0}, "what": "one periodic stack of amorphous Sr₂Y₂O₅ and 4H-SiC(0001), with two interfaces", "formula": "Sr20Y20C120H24O62Si120", "method": "Quenched from the melt with the learned potential PET-MAD, and partly relaxed in r²SCAN with the channel's inner planes held. The barriers use this stack's line-up, HSE06 edges for the channel, and dielectric-dependent PBE0 edges for the vibrating glass. The channel is two mirrored halves, whose backs are capped with hydrogen and face each other across a gap.", "check_against_measurements": {"summary": "Barriers for holes were compared with 18 photoemission values from three groups, mostly of simple oxides on GaN. A change of insulator within one group's values was 0.63 eV off, against 1.03 eV for predicting no change, but among the metal oxides alone it was hardly better than predicting no change. Barriers for electrons failed the same check (1.6 eV off, no better than no change), and oxynitrides, the interface's own dipole and the other properties are unchecked.", "properties": {"barrier for holes": {"bar": "missed, with an error in a change of 0.63 eV, where 0.5 was allowed and predicting no change gives 1.03", "least_change_taken_as_resolved": "0.65 eV"}}, "failed": {"barrier for electrons": "an error in a change of 1.63 eV, against a bar of 0.50 and 1.60 for predicting no change"}}, "known_limit": "Against 12 measured cases on GaN and SiC, ten of this method's conduction edges were within about 0.8 eV, as often high as low. MgO's was about 3 eV too low, and that of an oxide of Al and Ti 1.5 eV too high. So a change in the barrier for electrons between insulators was no better than predicting none.", "caveats": ["By our own rule, a cell is partly crystallised if its cations' strongest Bragg peak is over half a perfect crystal's. Glassy ones have 0.15 to 0.4 of it, and some lie between.", "The hybrid's gaps of these glasses can miss those of real films by about 2 eV either way. Silica's is 9.9 eV against a measured 8.9 (Afanas'ev and Stesmans, 2000), and MgO's barriers on GaN are 2.3 eV for holes and 0.1 for electrons, against a measured 1.2 and 2.8 (Supardan and colleagues, 2019)."], "quench_ps": 13.8, "partly_crystallised": false, "strongest_bragg_peak_of_the_cations": 0.416, "barriers_ev": {"electrons": -0.451, "holes": 2.421}, "r2scan_gap_at_one_k_point_ev": 1.949, "largest_force_left_ev_angstrom": 0.107, "structure_from_learned_potential": {"lattice_angstrom": [[9.228, 5.328, 0.0], [-9.228, 5.328, 0.0], [0.0, 0.0, 47.748]], "sites_fractional": [["Si", 0.0064, 0.5044, 0.5753], ["Si", 0.1639, 0.8359, 0.576], ["Si", 0.0031, 0.006, 0.5752], ["Si", 0.1747, 0.3396, 0.5741], ["Si", 0.3393, 0.6722, 0.5759], ["Si", 0.3311, 0.167, 0.5623], ["Si", 0.4991, 0.5015, 0.5745], ["Si", 0.667, 0.8407, 0.5746], ["Si", 0.4995, 0.0069, 0.5755], ["Si", 0.6704, 0.3354, 0.5749], ["Si", 0.8318, 0.6746, 0.5753], ["Si", 0.8364, 0.1706, 0.5756], ["C", 0.1702, 0.6715, 0.562], ["C", 0.3309, 0.9993, 0.5603], ["C", 0.1665, 0.171, 0.5592], ["C", 0.3371, 0.5053, 0.5607], ["C", 0.5005, 0.8402, 0.5613], ["C", 0.5018, 0.3349, 0.5607], ["C", 0.6647, 0.6695, 0.5612], ["C", 0.8359, 0.0046, 0.5613], ["C", 0.6689, 0.1699, 0.5614], ["C", 0.8362, 0.5052, 0.5624], ["C", 0.0001, 0.837, 0.5614], ["C", 0.004, 0.3368, 0.5616], ["Si", 0.167, 0.6672, 0.5221], ["Si", 0.3327, 0.9978, 0.5203], ["Si", 0.1649, 0.1672, 0.5198], ["Si", 0.334, 0.5019, 0.5215], ["Si", 0.5002, 0.8346, 0.5219], ["Si", 0.5018, 0.335, 0.5203], ["Si", 0.6663, 0.6677, 0.5217], ["Si", 0.8333, 0.0005, 0.5218], ["Si", 0.6677, 0.1669, 0.5218], ["Si", 0.8345, 0.5011, 0.5221], ["Si", 0.9993, 0.8332, 0.5219], ["Si", 0.0005, 0.3342, 0.5219], ["C", 0.1667, 0.5, 0.5081], ["C", 0.3333, 0.8333, 0.5081], ["C", 0.1667, 1.0, 0.5081], ["C", 0.3333, 0.3333, 0.5081], ["C", 0.5, 0.6667, 0.5081], ["C", 0.5, 0.1667, 0.5081], ["C", 0.6667, 0.5, 0.5081], ["C", 0.8333, 0.8333, 0.5081], ["C", 0.6667, 1.0, 0.5081], ["C", 0.8333, 0.3333, 0.5081], ["C", 0.0, 0.6667, 0.5081], ["C", 0.0, 0.1667, 0.5081], ["Si", 0.1667, 0.5, 0.4685], ["Si", 0.3333, 0.8333, 0.4685], ["Si", 0.1667, 1.0, 0.4685], ["Si", 0.3333, 0.3333, 0.4685], ["Si", 0.5, 0.6667, 0.4685], ["Si", 0.5, 0.1667, 0.4685], ["Si", 0.6667, 0.5, 0.4685], ["Si", 0.8333, 0.8333, 0.4685], ["Si", 0.6667, 1.0, 0.4685], ["Si", 0.8333, 0.3333, 0.4685], ["Si", 0.0, 0.6667, 0.4685], ["Si", 0.0, 0.1667, 0.4685], ["C", 0.1667, 0.6667, 0.4553], ["C", 0.3333, 0.0, 0.4553], ["C", 0.1667, 0.1667, 0.4553], ["C", 0.3333, 0.5, 0.4553], ["C", 0.5, 0.8333, 0.4553], ["C", 0.5, 0.3333, 0.4553], ["C", 0.6667, 0.6667, 0.4553], ["C", 0.8333, 0.0, 0.4553], ["C", 0.6667, 0.1667, 0.4553], ["C", 0.8333, 0.5, 0.4553], ["C", 0.0, 0.8333, 0.4553], ["C", 0.0, 0.3333, 0.4553], ["Si", 0.1667, 0.6667, 0.4157], ["Si", 0.3333, 0.0, 0.4157], ["Si", 0.1667, 0.1667, 0.4157], ["Si", 0.3333, 0.5, 0.4157], ["Si", 0.5, 0.8333, 0.4157], ["Si", 0.5, 0.3333, 0.4157], ["Si", 0.6667, 0.6667, 0.4157], ["Si", 0.8333, 0.0, 0.4157], ["Si", 0.6667, 0.1667, 0.4157], ["Si", 0.8333, 0.5, 0.4157], ["Si", 0.0, 0.8333, 0.4157], ["Si", 0.0, 0.3333, 0.4157], ["C", 1.0, 0.5, 0.4027], ["C", 0.1667, 0.8333, 0.4027], ["C", 0.0, 0.0, 0.4027], ["C", 0.1667, 0.3333, 0.4027], ["C", 0.3333, 0.6667, 0.4027], ["C", 0.3333, 0.1667, 0.4027], ["C", 0.5, 0.5, 0.4027], ["C", 0.6667, 0.8333, 0.4027], ["C", 0.5, 1.0, 0.4027], ["C", 0.6667, 0.3333, 0.4027], ["C", 0.8333, 0.6667, 0.4027], ["C", 0.8333, 0.1667, 0.4027], ["Si", 1.0, 0.5, 0.363], ["Si", 0.1667, 0.8333, 0.363], ["Si", 0.0, 0.0, 0.363], ["Si", 0.1667, 0.3333, 0.363], ["Si", 0.3333, 0.6667, 0.363], ["Si", 0.3333, 0.1667, 0.363], ["Si", 0.5, 0.5, 0.363], ["Si", 0.6667, 0.8333, 0.363], ["Si", 0.5, 1.0, 0.363], ["Si", 0.6667, 0.3333, 0.363], ["Si", 0.8333, 0.6667, 0.363], ["Si", 0.8333, 0.1667, 0.363], ["C", 0.1667, 0.6667, 0.3498], ["C", 0.3333, 0.0, 0.3498], ["C", 0.1667, 0.1667, 0.3498], ["C", 0.3333, 0.5, 0.3498], ["C", 0.5, 0.8333, 0.3498], ["C", 0.5, 0.3333, 0.3498], ["C", 0.6667, 0.6667, 0.3498], ["C", 0.8333, 0.0, 0.3498], ["C", 0.6667, 0.1667, 0.3498], ["C", 0.8333, 0.5, 0.3498], ["C", 0.0, 0.8333, 0.3498], ["C", 0.0, 0.3333, 0.3498], ["H", 0.1667, 0.6667, 0.3274], ["H", 0.3333, 0.0, 0.3274], ["H", 0.1667, 0.1667, 0.3274], ["H", 0.3333, 0.5, 0.3274], ["H", 0.5, 0.8333, 0.3274], ["H", 0.5, 0.3333, 0.3274], ["H", 0.6667, 0.6667, 0.3274], ["H", 0.8333, 0.0, 0.3274], ["H", 0.6667, 0.1667, 0.3274], ["H", 0.8333, 0.5, 0.3274], ["H", 0.0, 0.8333, 0.3274], ["H", 0.0, 0.3333, 0.3274], ["Si", 0.9944, 0.4958, 0.9989], ["Si", 0.1624, 0.8295, 0.9971], ["Si", 0.0013, 0.0021, 0.9996], ["Si", 0.1671, 0.3372, 0.9992], ["Si", 0.3331, 0.6713, 0.9982], ["Si", 0.3315, 0.1753, 0.9984], ["Si", 0.4982, 0.5011, 0.0122], ["Si", 0.6669, 0.8297, 0.9988], ["Si", 0.5004, 0.0058, 0.9976], ["Si", 0.6663, 0.3363, 0.9992], ["Si", 0.8312, 0.6612, 0.0001], ["Si", 0.8344, 0.1646, 0.9988], ["C", 0.1645, 0.6655, 0.012], ["C", 0.3304, 0.0025, 0.0108], ["C", 0.1661, 0.1706, 0.0132], ["C", 0.3319, 0.504, 0.0134], ["C", 0.5006, 0.8364, 0.0117], ["C", 0.4993, 0.3336, 0.0144], ["C", 0.6673, 0.6668, 0.0148], ["C", 0.8319, 0.9976, 0.0127], ["C", 0.6675, 0.1687, 0.012], ["C", 0.8319, 0.498, 0.0138], ["C", 0.9986, 0.8322, 0.0122], ["C", 0.9994, 0.3325, 0.0129], ["Si", 0.1663, 0.6672, 0.0518], ["Si", 0.3321, 0.9998, 0.0513], ["Si", 0.1659, 0.1667, 0.0524], ["Si", 0.3313, 0.5008, 0.0537], ["Si", 0.5001, 0.8349, 0.0517], ["Si", 0.5, 0.3316, 0.0539], ["Si", 0.6685, 0.6683, 0.0541], ["Si", 0.833, 1.0, 0.0522], ["Si", 0.6673, 0.1669, 0.0519], ["Si", 0.8338, 0.4994, 0.0527], ["Si", 0.0006, 0.8332, 0.052], ["Si", 0.9993, 0.3326, 0.0523], ["C", 0.1667, 0.5, 0.0658], ["C", 0.3333, 0.8333, 0.0658], ["C", 0.1667, 1.0, 0.0658], ["C", 0.3333, 0.3333, 0.0658], ["C", 0.5, 0.6667, 0.0658], ["C", 0.5, 0.1667, 0.0658], ["C", 0.6667, 0.5, 0.0658], ["C", 0.8333, 0.8333, 0.0658], ["C", 0.6667, 1.0, 0.0658], ["C", 0.8333, 0.3333, 0.0658], ["C", 0.0, 0.6667, 0.0658], ["C", 0.0, 0.1667, 0.0658], ["Si", 0.1667, 0.5, 0.1055], ["Si", 0.3333, 0.8333, 0.1055], ["Si", 0.1667, 1.0, 0.1055], ["Si", 0.3333, 0.3333, 0.1055], ["Si", 0.5, 0.6667, 0.1055], ["Si", 0.5, 0.1667, 0.1055], ["Si", 0.6667, 0.5, 0.1055], ["Si", 0.8333, 0.8333, 0.1055], ["Si", 0.6667, 1.0, 0.1055], ["Si", 0.8333, 0.3333, 0.1055], ["Si", 0.0, 0.6667, 0.1055], ["Si", 0.0, 0.1667, 0.1055], ["C", 0.1667, 0.6667, 0.1187], ["C", 0.3333, 0.0, 0.1187], ["C", 0.1667, 0.1667, 0.1187], ["C", 0.3333, 0.5, 0.1187], ["C", 0.5, 0.8333, 0.1187], ["C", 0.5, 0.3333, 0.1187], ["C", 0.6667, 0.6667, 0.1187], ["C", 0.8333, 0.0, 0.1187], ["C", 0.6667, 0.1667, 0.1187], ["C", 0.8333, 0.5, 0.1187], ["C", 0.0, 0.8333, 0.1187], ["C", 0.0, 0.3333, 0.1187], ["Si", 0.1667, 0.6667, 0.1582], ["Si", 0.3333, 0.0, 0.1582], ["Si", 0.1667, 0.1667, 0.1582], ["Si", 0.3333, 0.5, 0.1582], ["Si", 0.5, 0.8333, 0.1582], ["Si", 0.5, 0.3333, 0.1582], ["Si", 0.6667, 0.6667, 0.1582], ["Si", 0.8333, 0.0, 0.1582], ["Si", 0.6667, 0.1667, 0.1582], ["Si", 0.8333, 0.5, 0.1582], ["Si", 0.0, 0.8333, 0.1582], ["Si", 0.0, 0.3333, 0.1582], ["C", 1.0, 0.5, 0.1713], ["C", 0.1667, 0.8333, 0.1713], ["C", 0.0, 0.0, 0.1713], ["C", 0.1667, 0.3333, 0.1713], ["C", 0.3333, 0.6667, 0.1713], ["C", 0.3333, 0.1667, 0.1713], ["C", 0.5, 0.5, 0.1713], ["C", 0.6667, 0.8333, 0.1713], ["C", 0.5, 1.0, 0.1713], ["C", 0.6667, 0.3333, 0.1713], ["C", 0.8333, 0.6667, 0.1713], ["C", 0.8333, 0.1667, 0.1713], ["Si", 1.0, 0.5, 0.2109], ["Si", 0.1667, 0.8333, 0.2109], ["Si", 0.0, 0.0, 0.2109], ["Si", 0.1667, 0.3333, 0.2109], ["Si", 0.3333, 0.6667, 0.2109], ["Si", 0.3333, 0.1667, 0.2109], ["Si", 0.5, 0.5, 0.2109], ["Si", 0.6667, 0.8333, 0.2109], ["Si", 0.5, 1.0, 0.2109], ["Si", 0.6667, 0.3333, 0.2109], ["Si", 0.8333, 0.6667, 0.2109], ["Si", 0.8333, 0.1667, 0.2109], ["C", 0.1667, 0.6667, 0.2241], ["C", 0.3333, 0.0, 0.2241], ["C", 0.1667, 0.1667, 0.2241], ["C", 0.3333, 0.5, 0.2241], ["C", 0.5, 0.8333, 0.2241], ["C", 0.5, 0.3333, 0.2241], ["C", 0.6667, 0.6667, 0.2241], ["C", 0.8333, 0.0, 0.2241], ["C", 0.6667, 0.1667, 0.2241], ["C", 0.8333, 0.5, 0.2241], ["C", 0.0, 0.8333, 0.2241], ["C", 0.0, 0.3333, 0.2241], ["H", 0.1667, 0.6667, 0.2465], ["H", 0.3333, 0.0, 0.2465], ["H", 0.1667, 0.1667, 0.2465], ["H", 0.3333, 0.5, 0.2465], ["H", 0.5, 0.8333, 0.2465], ["H", 0.5, 0.3333, 0.2465], ["H", 0.6667, 0.6667, 0.2465], ["H", 0.8333, 0.0, 0.2465], ["H", 0.6667, 0.1667, 0.2465], ["H", 0.8333, 0.5, 0.2465], ["H", 0.0, 0.8333, 0.2465], ["H", 0.0, 0.3333, 0.2465], ["O", 0.7085, 0.5707, 0.6634], ["O", 0.0371, 0.054, 0.9042], ["Sr", 0.5086, 0.667, 0.8732], ["Sr", 0.411, 0.2234, 0.625], ["O", 0.6718, 0.0107, 0.7859], ["Sr", 0.4057, 0.911, 0.8014], ["O", 0.1804, 0.3578, 0.9654], ["O", 0.1638, 0.271, 0.7886], ["O", 0.0245, 0.6796, 0.6607], ["O", 0.154, 0.8324, 0.8274], ["O", 0.5747, 0.4753, 0.7849], ["Y", 0.6287, 0.3747, 0.692], ["O", 0.8746, 0.8689, 0.7865], ["O", 0.8404, 0.1785, 0.6098], ["Y", 0.6005, 0.6655, 0.6369], ["O", 0.8444, 0.1603, 0.9646], ["O", 0.6631, 0.8466, 0.6083], ["O", 0.8565, 0.2483, 0.7367], ["O", 0.4051, 0.2596, 0.6754], ["O", 0.2899, 0.6279, 0.7945], ["Y", 0.8623, 0.005, 0.8756], ["Sr", 0.5611, 0.505, 0.9502], ["O", 0.0282, 0.6761, 0.8997], ["Sr", 0.4012, 0.7335, 0.7086], ["Sr", 0.9412, 0.8157, 0.9353], ["O", 0.4948, 0.182, 0.8295], ["O", 0.1538, 0.5541, 0.8504], ["O", 0.3333, 0.7002, 0.9039], ["Sr", 0.0964, 0.4165, 0.7577], ["O", 0.7673, 0.5626, 0.7221], ["Sr", 0.7635, 0.2768, 0.9328], ["O", 0.3434, 0.2111, 0.9654], ["O", 0.3498, 0.673, 0.6097], ["O", 0.503, 0.0165, 0.9635], ["O", 0.6608, 0.3378, 0.6088], ["Sr", 0.9118, 0.0801, 0.7033], ["Y", 0.6315, 0.0576, 0.7436], ["O", 0.7906, 0.3445, 0.6692], ["O", 0.6655, 0.7986, 0.9658], ["Y", 0.8116, 0.5933, 0.8809], ["Y", 0.0313, 0.1924, 0.9383], ["O", 0.0121, 0.3594, 0.9094], ["Sr", 0.6229, 0.7551, 0.7757], ["Sr", 0.9904, 0.7977, 0.75], ["O", 0.3881, 0.8867, 0.6722], ["O", 0.6547, 0.8626, 0.7282], ["Sr", 0.3261, 0.0226, 0.7028], ["Y", 0.5942, 0.4127, 0.8265], ["Sr", 0.5387, 0.8584, 0.935], ["Y", 0.25, 0.7804, 0.8712], ["Y", 0.9458, 0.3706, 0.866], ["Y", 0.0593, 0.6014, 0.81], ["Y", 0.8373, 0.5146, 0.6348], ["Y", 0.1452, 0.5867, 0.9335], ["Sr", 0.3187, 0.0289, 0.9363], ["O", 0.5468, 0.2289, 0.7305], ["Y", 0.9398, 0.8277, 0.8257], ["O", 0.4952, 0.4816, 0.6083], ["Sr", 0.3686, 0.3113, 0.758], ["O", 0.4645, 0.8656, 0.849], ["O", 0.9773, 0.8967, 0.7079], ["O", 0.3302, 0.6661, 0.9643], ["O", 0.6554, 0.6041, 0.9067], ["O", 0.4939, 0.6123, 0.6798], ["O", 0.169, 0.845, 0.6098], ["O", 0.9796, 0.483, 0.9651], ["O", 0.8223, 0.683, 0.6096], ["O", 0.759, 0.8791, 0.665], ["Sr", 0.6449, 0.0159, 0.6416], ["O", 0.649, 0.3435, 0.9659], ["O", 0.1764, 0.518, 0.6678], ["O", 0.7836, 0.781, 0.8601], ["O", 0.0124, 0.014, 0.9657], ["O", 0.1918, 0.3349, 0.6075], ["O", 0.0294, 0.0314, 0.6078], ["O", 0.8073, 0.6427, 0.9671], ["O", 0.8209, 0.1505, 0.8478], ["O", 0.9913, 0.3666, 0.8105], ["Y", 0.2436, 0.4467, 0.82], ["O", 0.1523, 0.8173, 0.9625], ["Sr", 0.9878, 0.5177, 0.6971], ["Y", 0.7309, 0.7302, 0.6988], ["O", 0.0143, 0.5039, 0.61], ["O", 0.0794, 0.2141, 0.6692], ["O", 0.4175, 0.4349, 0.8448], ["Y", 0.2313, 0.7268, 0.6409], ["Sr", 0.265, 0.1323, 0.8555], ["Sr", 0.7498, 0.4123, 0.7603], ["O", 0.2824, 0.4301, 0.7271], ["O", 0.484, 0.0238, 0.6087], ["O", 0.7403, 0.3575, 0.8783], ["O", 0.3912, 0.915, 0.7427], ["Sr", 0.9848, 0.8871, 0.6459], ["O", 0.0041, 0.5916, 0.7658], ["Y", 0.2911, 0.3976, 0.683], ["O", 0.8455, 0.5736, 0.8316], ["Y", 0.5848, 0.0899, 0.8648], ["Y", 0.909, 0.1293, 0.8059], ["Y", 0.0349, 0.3216, 0.6354], ["O", 0.6968, 0.0347, 0.8994], ["O", 0.0155, 0.0537, 0.8379], ["O", 0.3652, 0.0197, 0.8855]]}, "structure_after_r2scan": {"lattice_angstrom": [[9.228, 5.328, 0.0], [-9.228, 5.328, 0.0], [0.0, 0.0, 47.748]], "sites_fractional": [["Si", 0.0071, 0.5009, 0.5752], ["Si", 0.1643, 0.8331, 0.576], ["Si", 0.0027, 0.0032, 0.5751], ["Si", 0.1735, 0.3371, 0.574], ["Si", 0.3399, 0.6689, 0.5754], ["Si", 0.3307, 0.1652, 0.5626], ["Si", 0.4974, 0.4966, 0.5743], ["Si", 0.6669, 0.8361, 0.5745], ["Si", 0.5002, 0.0035, 0.5751], ["Si", 0.6694, 0.3316, 0.5745], ["Si", 0.8315, 0.6704, 0.5753], ["Si", 0.835, 0.167, 0.5753], ["C", 0.1704, 0.669, 0.5621], ["C", 0.3311, 0.9977, 0.5605], ["C", 0.1662, 0.1687, 0.5593], ["C", 0.3363, 0.5021, 0.5605], ["C", 0.5013, 0.8373, 0.5612], ["C", 0.5018, 0.3322, 0.5602], ["C", 0.6646, 0.6659, 0.5614], ["C", 0.8352, 0.0013, 0.5614], ["C", 0.6686, 0.167, 0.5611], ["C", 0.8365, 0.5024, 0.5626], ["C", 0.9997, 0.8341, 0.5617], ["C", 0.0029, 0.3336, 0.5615], ["Si", 0.1669, 0.6667, 0.5222], ["Si", 0.3326, 0.9978, 0.5203], ["Si", 0.165, 0.1669, 0.5199], ["Si", 0.3339, 0.5013, 0.5214], ["Si", 0.5006, 0.8342, 0.5218], ["Si", 0.5015, 0.3343, 0.5201], ["Si", 0.6661, 0.667, 0.5218], ["Si", 0.8331, 0.9998, 0.5219], ["Si", 0.6677, 0.1663, 0.5217], ["Si", 0.8347, 0.5005, 0.5222], ["Si", 0.9991, 0.8325, 0.522], ["Si", 0.0004, 0.3337, 0.5218], ["C", 0.1667, 0.5, 0.5081], ["C", 0.3333, 0.8333, 0.5081], ["C", 0.1667, 1.0, 0.5081], ["C", 0.3333, 0.3333, 0.5081], ["C", 0.5, 0.6667, 0.5081], ["C", 0.5, 0.1667, 0.5081], ["C", 0.6667, 0.5, 0.5081], ["C", 0.8333, 0.8333, 0.5081], ["C", 0.6667, 1.0, 0.5081], ["C", 0.8333, 0.3333, 0.5081], ["C", 0.0, 0.6667, 0.5081], ["C", 0.0, 0.1667, 0.5081], ["Si", 0.1667, 0.5, 0.4685], ["Si", 0.3333, 0.8333, 0.4685], ["Si", 0.1667, 1.0, 0.4685], ["Si", 0.3333, 0.3333, 0.4685], ["Si", 0.5, 0.6667, 0.4685], ["Si", 0.5, 0.1667, 0.4685], ["Si", 0.6667, 0.5, 0.4685], ["Si", 0.8333, 0.8333, 0.4685], ["Si", 0.6667, 1.0, 0.4685], ["Si", 0.8333, 0.3333, 0.4685], ["Si", 0.0, 0.6667, 0.4685], ["Si", 0.0, 0.1667, 0.4685], ["C", 0.1667, 0.6667, 0.4553], ["C", 0.3333, 0.0, 0.4553], ["C", 0.1667, 0.1667, 0.4553], ["C", 0.3333, 0.5, 0.4553], ["C", 0.5, 0.8333, 0.4553], ["C", 0.5, 0.3333, 0.4553], ["C", 0.6667, 0.6667, 0.4553], ["C", 0.8333, 0.0, 0.4553], ["C", 0.6667, 0.1667, 0.4553], ["C", 0.8333, 0.5, 0.4553], ["C", 0.0, 0.8333, 0.4553], ["C", 0.0, 0.3333, 0.4553], ["Si", 0.1667, 0.6667, 0.4157], ["Si", 0.3333, 0.0, 0.4157], ["Si", 0.1667, 0.1667, 0.4157], ["Si", 0.3333, 0.5, 0.4157], ["Si", 0.5, 0.8333, 0.4157], ["Si", 0.5, 0.3333, 0.4157], ["Si", 0.6667, 0.6667, 0.4157], ["Si", 0.8333, 0.0, 0.4157], ["Si", 0.6667, 0.1667, 0.4157], ["Si", 0.8333, 0.5, 0.4157], ["Si", 0.0, 0.8333, 0.4157], ["Si", 0.0, 0.3333, 0.4157], ["C", 1.0, 0.5, 0.4027], ["C", 0.1667, 0.8333, 0.4027], ["C", 0.0, 0.0, 0.4027], ["C", 0.1667, 0.3333, 0.4027], ["C", 0.3333, 0.6667, 0.4027], ["C", 0.3333, 0.1667, 0.4027], ["C", 0.5, 0.5, 0.4027], ["C", 0.6667, 0.8333, 0.4027], ["C", 0.5, 1.0, 0.4027], ["C", 0.6667, 0.3333, 0.4027], ["C", 0.8333, 0.6667, 0.4027], ["C", 0.8333, 0.1667, 0.4027], ["Si", 1.0, 0.5, 0.363], ["Si", 0.1667, 0.8333, 0.363], ["Si", 0.0, 0.0, 0.363], ["Si", 0.1667, 0.3333, 0.363], ["Si", 0.3333, 0.6667, 0.363], ["Si", 0.3333, 0.1667, 0.363], ["Si", 0.5, 0.5, 0.363], ["Si", 0.6667, 0.8333, 0.363], ["Si", 0.5, 1.0, 0.363], ["Si", 0.6667, 0.3333, 0.363], ["Si", 0.8333, 0.6667, 0.363], ["Si", 0.8333, 0.1667, 0.363], ["C", 0.1667, 0.6667, 0.3498], ["C", 0.3333, 0.0, 0.3498], ["C", 0.1667, 0.1667, 0.3498], ["C", 0.3333, 0.5, 0.3498], ["C", 0.5, 0.8333, 0.3498], ["C", 0.5, 0.3333, 0.3498], ["C", 0.6667, 0.6667, 0.3498], ["C", 0.8333, 0.0, 0.3498], ["C", 0.6667, 0.1667, 0.3498], ["C", 0.8333, 0.5, 0.3498], ["C", 0.0, 0.8333, 0.3498], ["C", 0.0, 0.3333, 0.3498], ["H", 0.1667, 0.6667, 0.3274], ["H", 0.3333, 0.0, 0.3274], ["H", 0.1667, 0.1667, 0.3274], ["H", 0.3333, 0.5, 0.3274], ["H", 0.5, 0.8333, 0.3274], ["H", 0.5, 0.3333, 0.3274], ["H", 0.6667, 0.6667, 0.3274], ["H", 0.8333, 0.0, 0.3274], ["H", 0.6667, 0.1667, 0.3274], ["H", 0.8333, 0.5, 0.3274], ["H", 0.0, 0.8333, 0.3274], ["H", 0.0, 0.3333, 0.3274], ["Si", 0.9941, 0.4968, 0.9987], ["Si", 0.1662, 0.832, 0.9981], ["Si", 0.9973, 0.9935, 0.9999], ["Si", 0.1629, 0.3325, 0.9987], ["Si", 0.3312, 0.6675, 0.999], ["Si", 0.33, 0.1736, 0.9985], ["Si", 0.4974, 0.4993, 0.0114], ["Si", 0.6632, 0.8262, 0.9988], ["Si", 0.5011, 0.0038, 0.9978], ["Si", 0.6656, 0.3337, 0.9998], ["Si", 0.8301, 0.6601, 0.0005], ["Si", 0.8339, 0.1615, 0.9988], ["C", 0.164, 0.6645, 0.0121], ["C", 0.3327, 0.0034, 0.0112], ["C", 0.1625, 0.1665, 0.0125], ["C", 0.3293, 0.499, 0.013], ["C", 0.4986, 0.8339, 0.0118], ["C", 0.4982, 0.332, 0.0143], ["C", 0.666, 0.6651, 0.0148], ["C", 0.8303, 0.9943, 0.0125], ["C", 0.6679, 0.1666, 0.012], ["C", 0.8314, 0.4967, 0.0137], ["C", 0.9986, 0.8289, 0.0129], ["C", 0.9982, 0.3318, 0.0124], ["Si", 0.166, 0.6669, 0.0519], ["Si", 0.3328, 0.0004, 0.0515], ["Si", 0.165, 0.166, 0.0522], ["Si", 0.3309, 0.4996, 0.0537], ["Si", 0.4997, 0.8345, 0.0518], ["Si", 0.5, 0.3317, 0.0539], ["Si", 0.6681, 0.6678, 0.0541], ["Si", 0.8324, 0.9991, 0.0521], ["Si", 0.6676, 0.1666, 0.0519], ["Si", 0.8339, 0.4993, 0.0527], ["Si", 0.0003, 0.8323, 0.0523], ["Si", 0.9991, 0.3325, 0.052], ["C", 0.1667, 0.5, 0.0658], ["C", 0.3333, 0.8333, 0.0658], ["C", 0.1667, 1.0, 0.0658], ["C", 0.3333, 0.3333, 0.0658], ["C", 0.5, 0.6667, 0.0658], ["C", 0.5, 0.1667, 0.0658], ["C", 0.6667, 0.5, 0.0658], ["C", 0.8333, 0.8333, 0.0658], ["C", 0.6667, 1.0, 0.0658], ["C", 0.8333, 0.3333, 0.0658], ["C", 0.0, 0.6667, 0.0658], ["C", 0.0, 0.1667, 0.0658], ["Si", 0.1667, 0.5, 0.1055], ["Si", 0.3333, 0.8333, 0.1055], ["Si", 0.1667, 1.0, 0.1055], ["Si", 0.3333, 0.3333, 0.1055], ["Si", 0.5, 0.6667, 0.1055], ["Si", 0.5, 0.1667, 0.1055], ["Si", 0.6667, 0.5, 0.1055], ["Si", 0.8333, 0.8333, 0.1055], ["Si", 0.6667, 1.0, 0.1055], ["Si", 0.8333, 0.3333, 0.1055], ["Si", 0.0, 0.6667, 0.1055], ["Si", 0.0, 0.1667, 0.1055], ["C", 0.1667, 0.6667, 0.1187], ["C", 0.3333, 0.0, 0.1187], ["C", 0.1667, 0.1667, 0.1187], ["C", 0.3333, 0.5, 0.1187], ["C", 0.5, 0.8333, 0.1187], ["C", 0.5, 0.3333, 0.1187], ["C", 0.6667, 0.6667, 0.1187], ["C", 0.8333, 0.0, 0.1187], ["C", 0.6667, 0.1667, 0.1187], ["C", 0.8333, 0.5, 0.1187], ["C", 0.0, 0.8333, 0.1187], ["C", 0.0, 0.3333, 0.1187], ["Si", 0.1667, 0.6667, 0.1582], ["Si", 0.3333, 0.0, 0.1582], ["Si", 0.1667, 0.1667, 0.1582], ["Si", 0.3333, 0.5, 0.1582], ["Si", 0.5, 0.8333, 0.1582], ["Si", 0.5, 0.3333, 0.1582], ["Si", 0.6667, 0.6667, 0.1582], ["Si", 0.8333, 0.0, 0.1582], ["Si", 0.6667, 0.1667, 0.1582], ["Si", 0.8333, 0.5, 0.1582], ["Si", 0.0, 0.8333, 0.1582], ["Si", 0.0, 0.3333, 0.1582], ["C", 1.0, 0.5, 0.1713], ["C", 0.1667, 0.8333, 0.1713], ["C", 0.0, 0.0, 0.1713], ["C", 0.1667, 0.3333, 0.1713], ["C", 0.3333, 0.6667, 0.1713], ["C", 0.3333, 0.1667, 0.1713], ["C", 0.5, 0.5, 0.1713], ["C", 0.6667, 0.8333, 0.1713], ["C", 0.5, 1.0, 0.1713], ["C", 0.6667, 0.3333, 0.1713], ["C", 0.8333, 0.6667, 0.1713], ["C", 0.8333, 0.1667, 0.1713], ["Si", 1.0, 0.5, 0.2109], ["Si", 0.1667, 0.8333, 0.2109], ["Si", 0.0, 0.0, 0.2109], ["Si", 0.1667, 0.3333, 0.2109], ["Si", 0.3333, 0.6667, 0.2109], ["Si", 0.3333, 0.1667, 0.2109], ["Si", 0.5, 0.5, 0.2109], ["Si", 0.6667, 0.8333, 0.2109], ["Si", 0.5, 1.0, 0.2109], ["Si", 0.6667, 0.3333, 0.2109], ["Si", 0.8333, 0.6667, 0.2109], ["Si", 0.8333, 0.1667, 0.2109], ["C", 0.1667, 0.6667, 0.2241], ["C", 0.3333, 0.0, 0.2241], ["C", 0.1667, 0.1667, 0.2241], ["C", 0.3333, 0.5, 0.2241], ["C", 0.5, 0.8333, 0.2241], ["C", 0.5, 0.3333, 0.2241], ["C", 0.6667, 0.6667, 0.2241], ["C", 0.8333, 0.0, 0.2241], ["C", 0.6667, 0.1667, 0.2241], ["C", 0.8333, 0.5, 0.2241], ["C", 0.0, 0.8333, 0.2241], ["C", 0.0, 0.3333, 0.2241], ["H", 0.1667, 0.6667, 0.2465], ["H", 0.3333, 0.0, 0.2465], ["H", 0.1667, 0.1667, 0.2465], ["H", 0.3333, 0.5, 0.2465], ["H", 0.5, 0.8333, 0.2465], ["H", 0.5, 0.3333, 0.2465], ["H", 0.6667, 0.6667, 0.2465], ["H", 0.8333, 0.0, 0.2465], ["H", 0.6667, 0.1667, 0.2465], ["H", 0.8333, 0.5, 0.2465], ["H", 0.0, 0.8333, 0.2465], ["H", 0.0, 0.3333, 0.2465], ["O", 0.7037, 0.5442, 0.6634], ["O", 0.0428, 0.0194, 0.9043], ["Sr", 0.5099, 0.6261, 0.874], ["Sr", 0.4081, 0.2028, 0.6239], ["O", 0.6616, 0.9562, 0.7863], ["Sr", 0.3975, 0.8631, 0.802], ["O", 0.1651, 0.3462, 0.9638], ["O", 0.1568, 0.2165, 0.7878], ["O", 0.0236, 0.6659, 0.6604], ["O", 0.1472, 0.7773, 0.8273], ["O", 0.5679, 0.4136, 0.7852], ["Y", 0.6283, 0.3463, 0.691], ["O", 0.8596, 0.8134, 0.7869], ["O", 0.8365, 0.1724, 0.6095], ["Y", 0.6032, 0.6511, 0.6364], ["O", 0.8454, 0.1541, 0.9645], ["O", 0.6628, 0.8358, 0.6085], ["O", 0.8483, 0.1947, 0.7388], ["O", 0.4048, 0.2315, 0.6745], ["O", 0.2862, 0.5696, 0.7936], ["Y", 0.8651, 0.9542, 0.8749], ["Sr", 0.5621, 0.4989, 0.9509], ["O", 0.0174, 0.624, 0.8972], ["Sr", 0.393, 0.7011, 0.7061], ["Sr", 0.9691, 0.7859, 0.9352], ["O", 0.4853, 0.1193, 0.8287], ["O", 0.1486, 0.4999, 0.8499], ["O", 0.3274, 0.6408, 0.904], ["Sr", 0.0929, 0.3665, 0.757], ["O", 0.7648, 0.531, 0.7221], ["Sr", 0.7699, 0.2791, 0.9346], ["O", 0.3394, 0.2103, 0.9653], ["O", 0.3521, 0.6679, 0.6092], ["O", 0.5079, 0.0135, 0.9635], ["O", 0.6578, 0.3301, 0.6084], ["Sr", 0.9147, 0.0532, 0.7028], ["Y", 0.6251, 0.0071, 0.7442], ["O", 0.7982, 0.3283, 0.6683], ["O", 0.6539, 0.7904, 0.9659], ["Y", 0.8015, 0.5401, 0.8799], ["Y", 0.0208, 0.1535, 0.9386], ["O", 0.9999, 0.3096, 0.9088], ["Sr", 0.607, 0.7003, 0.7758], ["Sr", 0.9756, 0.7509, 0.7497], ["O", 0.3885, 0.863, 0.6712], ["O", 0.6418, 0.8151, 0.7286], ["Sr", 0.3271, 0.9955, 0.7023], ["Y", 0.5864, 0.3511, 0.8265], ["Sr", 0.5185, 0.8362, 0.9351], ["Y", 0.2397, 0.7225, 0.8723], ["Y", 0.9368, 0.3202, 0.8652], ["Y", 0.0575, 0.5488, 0.8094], ["Y", 0.8355, 0.4999, 0.6341], ["Y", 0.1525, 0.5207, 0.9353], ["Sr", 0.332, 0.034, 0.9365], ["O", 0.5483, 0.1933, 0.7286], ["Y", 0.9333, 0.7718, 0.8251], ["O", 0.4919, 0.4711, 0.608], ["Sr", 0.3618, 0.2571, 0.7575], ["O", 0.4505, 0.8072, 0.8481], ["O", 0.9757, 0.8678, 0.7089], ["O", 0.3261, 0.6523, 0.9651], ["O", 0.6385, 0.5375, 0.9052], ["O", 0.4916, 0.5842, 0.6791], ["O", 0.1695, 0.8399, 0.61], ["O", 0.9825, 0.4882, 0.9644], ["O", 0.8213, 0.6733, 0.61], ["O", 0.7598, 0.8574, 0.6658], ["Sr", 0.6426, 1.0, 0.6406], ["O", 0.6477, 0.338, 0.9663], ["O", 0.1769, 0.5004, 0.6689], ["O", 0.7839, 0.7292, 0.86], ["O", 0.0026, 0.9876, 0.9659], ["O", 0.1874, 0.3328, 0.6075], ["O", 0.0274, 0.0275, 0.6079], ["O", 0.8065, 0.6429, 0.9673], ["O", 0.8189, 0.0985, 0.8479], ["O", 0.9867, 0.3136, 0.81], ["Y", 0.2369, 0.3895, 0.8199], ["O", 0.1682, 0.8314, 0.9638], ["Sr", 0.9904, 0.5089, 0.6965], ["Y", 0.7279, 0.7015, 0.6983], ["O", 0.0178, 0.4986, 0.6101], ["O", 0.0767, 0.1902, 0.6678], ["O", 0.4104, 0.3751, 0.8444], ["Y", 0.2271, 0.7096, 0.6397], ["Sr", 0.2604, 0.0749, 0.8555], ["Sr", 0.7471, 0.368, 0.759], ["O", 0.2744, 0.3712, 0.7259], ["O", 0.4852, 0.017, 0.6084], ["O", 0.7288, 0.3, 0.8775], ["O", 0.3847, 0.8774, 0.7422], ["Sr", 0.9903, 0.8782, 0.6447], ["O", 0.0037, 0.5474, 0.765], ["Y", 0.2899, 0.3671, 0.6816], ["O", 0.8405, 0.5169, 0.8309], ["Y", 0.5785, 0.028, 0.8646], ["Y", 0.9016, 0.0749, 0.8054], ["Y", 0.0285, 0.3057, 0.6358], ["O", 0.677, 0.9426, 0.8953], ["O", 0.0129, 0.999, 0.837], ["O", 0.3631, 0.9642, 0.8869]]}, "definitions": "The barrier for holes is the channel's valence edge less the insulator's, and that for electrons is the insulator's conduction edge less the channel's. By our own rule, the glass's valence edge passes over one filled level for every 20 anions, which in oxides usually puts it 0.2 to 0.7 eV under the highest, and with nitrogen can put it further. Its conduction edge passes over up to as many empty levels that are spread over fewer than ten atoms.", "run_times": ["r²SCAN and HSE06 on the channel's crystal (8 atoms): 8 s on 16 vCPUs (Intel Xeon).", "melt, quench and vibrations of the glass with PET-MAD, 6 runs (99 atoms): 1,031 to 2,502 s each on 4 vCPUs (AMD EPYC).", "r²SCAN relaxation of the glass in the DFT code, 6 runs (99 atoms): 324 to 626 s each on 16 vCPUs (AMD EPYC, Intel Xeon).", "levels of the glass in the DFT code, once with HSE06 and twice with dielectric-dependent PBE0, 6 runs (99 atoms): 222 to 485 s each on 16 vCPUs (AMD EPYC, Intel Xeon).", "melt and quench of the insulator on the channel with PET-MAD, 10 runs (270 atoms): 1,021 to 1,315 s each on 16 vCPUs (AMD EPYC).", "r²SCAN relaxation of the stack in the DFT code, 10 runs (366 atoms): 287 to 1,108 s each on 16 vCPUs (Intel Xeon)."]}